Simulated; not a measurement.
{"formula": "Cu3CrTe3S", "space_group": "R3m", "property": "orbital make-up of the electronic states", "method": {"name": "r²SCAN, with Löwdin's projections of the states", "program": "our DFT code", "known_error": "In our tests on 61 crystals, our DFT code and VASP agreed within 0.05 eV on a centre and 1 point on a share nine times in ten, but another choice of orbitals often changes a share by 10 to 60% of itself, and typically moves a centre by 0.1 eV, or by 0.3 for an early metal's d and 0.7 for a metal's p."}, "notes": ["Our DFT code projects the states on free atoms' orbitals, made orthogonal by Löwdin's method, and our own script averages over energy, so counts and shares are approximate.", "A shell's centre is the mean energy of the middle 80% of its filled states, over all its element's atoms, and its marks are the means around their 10% and 90% points. Its count includes its share of the bonds, so a formally empty shell has one too.", "Energies are from the Fermi level, and states are counted down to −12 eV, or −17 for Cr 3d, Te 5s, Te 5p and S 3p. A shell may have gaps between its marks, so its centre is a mean and needn't be a level. Weight in a distant band can pull a mark far out, and the centre too.", "Densities of states are of both spins, and are converged to about 5%, except beside narrow peaks and in dips. Those at the Fermi level are averaged over about 0.1 eV, so beside a steep edge they take in its tail.", "The rest of the states lies in shells that aren't named, such as most elements' outer s, or in no orbital, as between the atoms. Most metals' empty p shells aren't projected on, so their neighbours' counts and shares take in part of that weight.", "These states are calculated without spin–orbit coupling, which would split Te 5p.", "The remaining notes are on the crystal's structure and ground state.", "Without a U, r²SCAN can turn an insulating sulfide or selenide with moments into a metal, as r²SCAN did GaV₄S₈ in our tests, though most such metals had no gap in HSE06 either.", "r²SCAN can give a metal moments that are too large, or that the real one lacks, and can choose the wrong order."], "caution": "The crystal's structure or ground state is in some doubt; see the notes after the results.", "values": {"filled_shells": {"Cu 3d": {"electrons_per_atom": 9.7, "centre_eV": -2.7, "lower_mark_eV": -4.0, "upper_mark_eV": -1.4}, "Cr 3d": {"electrons_per_atom": 5.1, "centre_eV": -2.28, "lower_mark_eV": -5.1, "upper_mark_eV": -0.6}, "Te 5s": {"electrons_per_atom": 1.8, "centre_eV": -11.46, "lower_mark_eV": -12.0, "upper_mark_eV": -7.3}, "Te 5p": {"electrons_per_atom": 4.5, "centre_eV": -2.96, "lower_mark_eV": -4.9, "upper_mark_eV": -0.7}, "S 3p": {"electrons_per_atom": 4.7, "centre_eV": -4.05, "lower_mark_eV": -5.5, "upper_mark_eV": -1.0}}, "states_at_the_fermi_level_per_eV_per_atom": 0.27, "mean_states_per_eV_per_atom_in_ranges_from_the_fermi_level": {"−1.5 to 0 eV": 0.7, "−0.3 to 0 eV": 0.37, "0 to 0.3 eV": 0.33, "0 to 1.5 eV": 0.33}, "shares_at_the_fermi_level_percent": {"Te 5p": 40, "Cr 3d": 29, "Cu 3d": 19, "S 3p": 6, "Te 5s": 1, "the rest": 5}, "states_at_the_fermi_level_per_eV_per_atom_of_its_element": {"Cu 3d": 0.14, "Cr 3d": 0.63, "Te 5s": 0.004, "Te 5p": 0.29, "S 3p": 0.14}}, "structure": {"cell": {"a": 8.085, "c": 10.224}, "sites": [["Cu", "9b", 0.1588, 0.8412, 0], ["Cr", "3a", 0, 0, 0.1693], ["Te", "9b", 0.1728, 0.8272, 0.2522], ["S", "3a", 0, 0, 0.9521]], "relaxed_in": "r²SCAN", "starting_structure": "a calculated one, made by putting other elements into a structure from the Materials Project or the Crystallography Open Database and relaxing it with the learned potential PET-OMat"}, "ground_state": {"method": "r²SCAN", "program": "our DFT code", "energy_above_hull_meV_per_atom": 95, "magnetic_order": "antiferromagnetic"}, "notes_on_the_results": {"notes": ["Within 1.5 eV of the Fermi level the density of states, per eV and atom and averaged over about 0.1 eV, is highest (1.01) at the lower end of that range. Within 1.5 eV of the Fermi level it is lowest (0.000) at +1.45 eV.", "The remaining notes are on the crystal's structure and ground state.", "In its magnetic order, a distortion strains the crystal by up to 1.7%, which is averaged out in the structure that is given."]}, "run_times": {"this_property": ["Our DFT code, r²SCAN single point with density of states (16 atoms, 108 k-points, 726-point k-mesh for the density of states, spin-polarised): 2.9 min on 16 vCPUs (AMD EPYC)."]}}